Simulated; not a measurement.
{"formula": "Ag2HgGeTe3Se", "space_group": "Cm", "property": "surface energy and band edges", "of": {"face": "(1 1 0)", "terminations": ["half a plane of Hg, with Te at 1.17 Å beneath it as cut", "half a plane of Hg, with Te at 0.57 Å beneath it as cut"]}, "method": {"name": "r²SCAN+rVV10 on a slab, with HSE06 for the band edges that are marked so", "program": "dft", "known_error": "We haven't tested such a face's values against measurement."}, "notes": ["The cut leaves half of one plane on each side, and a face that ends in a whole plane can have very different values.", "The cut breaks 4.7 Ag–Te (2.72 to 2.78 Å), 3.5 Hg–Te (2.81 to 2.82 Å) and 1.2 Hg–Se (2.97 Å) bonds per nm², for the two new faces together.", "The slab's two sides differ, so its energy and stress are their means, and any pair of numbers is in the order of the terminations.", "The slab is bare and stoichiometric. A learned potential (PET-OMat) chose its cut and starting positions, from which r²SCAN+rVV10 relaxed it, with its middle held. A reconstruction may have been missed.", "The remaining notes are on the crystal's structure and ground state.", "The ground state's two gaps alone don't show whether spin–orbit coupling has inverted the bands.", "r²SCAN+rVV10 puts Cu's and Ag's filled d levels too high, so such a compound's gap is typically 0.6 to 1.1 eV too narrow, and can close.", "With spin–orbit coupling a gap in r²SCAN+rVV10 is usually too narrow, unless the bands are inverted, so it needn't be nearer the real one than the gap without."], "caution": "Some of these results are doubtful; see the notes after them.", "structure": {"cell": {"a": 8.814, "b": 8.83, "c": 7.515, "beta": 125.11}, "sites": [["Ag", "4b", 0, 0.2282, 0], ["Hg", "2a", 0.5667, 0, 0.4969], ["Ge", "2a", 0.0344, 0, 0.4705], ["Te", "2a", 0.6693, 0, 0.2061], ["Te", "4b", 0.1261, 0.2315, 0.7309], ["Se", "2a", 0.1574, 0, 0.2616]], "relaxed_in": "r²SCAN+rVV10", "starting_structure": "a calculated one from the Open Quantum Materials Database", "slab": {"atoms": 64, "thickness_A": 22.3, "surface_cell": {"a": 7.52, "b": 11.66, "gamma": 102.1}}}, "values": {"mean_surface_energy_J_per_m2": 0.36, "ionisation_energy_eV": null, "electron_affinity_eV": null, "mean_tensile_surface_stress_averaged_over_directions_N_per_m": 0.0, "outer_atoms_move_out_from_slab_middle_A": [{"Hg": -1.59}, {"Hg": -1.04}]}, "ground_state": {"method": "r²SCAN+rVV10", "program": "dft", "energy_above_hull_meV_per_atom": 27, "magnetic_order": "none"}, "notes_on_the_results": {"notes": ["Once relaxed, the slab seems to have an electric field inside, which tilts its levels from one face to the other. So its levels are unreliable, and aren't given as values.", "Relaxing moves Hg atoms by up to 1.7 Å, so the values are of a face that has rearranged, and may no longer end as it was cut.", "The values leave out spin–orbit coupling, which takes the crystal's gap from 0.16 to 0.05 eV, and can move both band edges. If it inverts the bands, the real face may have states that cross the gap.", "The remaining notes are on the crystal's structure and ground state.", "The crystal's relaxation moved far from the starting structure."]}, "run_times": {"this_property": ["The learned potential PET-OMat, first guess at the structure, which DFT may not use (8 atoms): 6 s on 4 vCPUs (AMD EPYC).", "The learned potential PET-OMat, screening and relaxations of candidate slabs, 4 runs (at most 128 atoms): from 53 s (1 face) to 2.9 min (13 faces) on 16 vCPUs, summing to 5.6 min.", "r²SCAN+rVV10 single point, 27 runs: from 34 s (16 atoms, 84 k-points) to 6.4 min (64 atoms, 40 k-points, cell with vacuum) on 16 vCPUs (AMD EPYC), summing to 55 min.", "r²SCAN+rVV10 single point, 2 runs (8 atoms): 26 s (128 k-points) and 33 s (150 k-points) on 4 vCPUs (AMD EPYC).", "r²SCAN+rVV10 relaxation in a fixed cell, 8 runs (cell with vacuum): from 63 s (24 atoms, 9 k-points, 8 steps) to 4.3 min (64 atoms, 8 k-points, 10 steps) on 16 vCPUs (AMD EPYC), summing to 19 min.", "r²SCAN+rVV10 single point with band energies, 4 runs (cell with vacuum): from 1.9 min (40 atoms, 16 k-points, bands at 20 k-points) to 4.5 min (64 atoms, 15 k-points, bands at 17 k-points) on 16 vCPUs (AMD EPYC), summing to 15 min.", "r²SCAN+rVV10 single point with band energies (8 atoms, 75 k-points, bands at 1 k-point): 15 s on 4 vCPUs (AMD EPYC).", "HSE06 single point with band energies, 2 runs (8 atoms, 75 k-points): 52 s (bands at 2 k-points) and 63 s (bands at 5 k-points) on 16 vCPUs (AMD EPYC).", "HSE06 single point (8 atoms, 75 k-points): 1.9 min on 16 vCPUs (AMD EPYC).", "HSE06 single point (48 atoms, 6 k-points, cell with vacuum): 48 min on 32 vCPUs (AMD EPYC).", "Together these used 52 vCPU-hours.", "These runs were for 6 cuts of its faces together."]}}